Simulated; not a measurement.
{"reaction": "AsF → As + F", "what": "Loss of F from arsenic monofluoride as a radical, in the gas", "about": "Each species is calculated as one uncharged molecule in vacuum, in its lowest form found, whatever its form in a real solid, liquid or vapour. Molecules are chosen to fill series, and some have never been made.", "series": ["Loss of F from MF as a radical, in the gas", "Loss of X from AsX as a radical, in the gas", "Loss of F from AsFₙ as a radical, in the gas"], "method": {"program": "The DFT code, in Gaussian basis sets, with all electrons and scalar relativity (X2C).", "structures": "Shapes, conformers and spins were searched with the learned potential OrbMol-v2. The lowest few of each spin were then relaxed in PBE0-D3(BJ), which also gave the harmonic vibrations. That used x2c-TZVPPall on C and H, and the energies' basis on other atoms.", "energies": "Single points on those structures, each with a search for lower electronic states, in x2c-TZVPPall (quadruple zeta from K on) with added diffuse functions, and with no counterpoise correction. Open shells are unrestricted, and so is a singlet where that lowers it. Each species has the spin that is lowest in ωB97M-V, which is the main method. ωB97M(2) is a double hybrid.", "CCSD(T)": "On restricted Hartree–Fock orbitals, in x2c-TZVPPall, plus MP2's change on going to x2c-QZVPPall with added diffuse functions. Hf to Hg instead have cc-pwCVTZ-PP and cc-pwCVQZ-PP, with core potentials. The valence is correlated, with any shells just under it, and the rest is frozen. It isn't extrapolated to a complete basis.", "thermal_terms": "An ideal gas at 1 bar, of rigid rotors with PBE0-D3(BJ)'s unscaled harmonic vibrations. The entropy of modes under about 100 cm⁻¹ is damped by Grimme's formula. Only one conformer counts, so entropies and free energies of floppy molecules are rough. All the methods share these terms, and the spin–orbit shift.", "charges_and_bond_orders": "Intrinsic charges and spin populations come from the DFT code's own form of intrinsic atomic orbitals, and bond orders are Wiberg–Mayer indices in similar orbitals.", "spin_orbit_coupling": "Only degenerate radicals' first-order lowering is counted, from their PBE0 orbitals, or for a free atom from the DFT code's built-in PBE atom."}, "check_against_measurements": "On 36 measured main-group bond enthalpies (nearly all to H, halogens or alkyls, and none of them to Ga or In), ωB97M-V is off by a mean of 10 kJ/mol (3.1%), and passes the marks that were set beforehand. Its changes between like molecules are 18% off, and 40 of the 40 clear ones have the right sign. The other methods' mean errors are PBE0-D3(BJ) 4.7% on 39, r²SCAN-D4 5.4% on 39, ωB97M(2) 3.3%, CCSD(T) 3.3% on 38. Cases that the two ωB97M functionals were probably fitted to don't count for those.", "check_of_the_search": "Of 139 random reactions that were searched again, with 2.5 times the effort and other random starts, 0 of 263 species and 2 of 32 saddles came out over 4 kJ/mol lower. The largest fall in a barrier was 41 kJ/mol (13%). The reaction enthalpies moved by a mean of 0.1 kJ/mol (0.04%). That leaves out 1 whose repeat hadn't ended.", "products_less_reactants": {"enthalpy_at_298_K_kJ_per_mol": {"ωB97M-V": 411.3, "PBE0-D3(BJ)": 405.1, "r²SCAN-D4": 417.4, "ωB97M(2)": 406.6, "CCSD(T)": 391.5}, "agreement": "The 5 values agree on its sign. They span 26 kJ/mol, or 6% of ωB97M-V's.", "its_parts_kJ_per_mol": {"ωB97M-V electronic energy": 413.2, "spin–orbit shift": -0.8, "PBE0-D3(BJ) zero-point energy": -4.1, "heating to 298 K": 3.0}, "PBE0-D3(BJ)_entropy_at_298_K_J_per_mol_K": 96, "ωB97M-V_Gibbs_energy_at_1_bar_kJ_per_mol": {"298 K": 383, "500 K": 363, "700 K": 342}, "D3(BJ)_dispersion's_part_of_PBE0's_value_kJ_per_mol": 1.1}, "the_broken_bond_in_PBE0-D3(BJ)": {"ligand": "F", "distances_Å": {"As–F": 1.74}, "bond_order": 0.84, "relaxed_force_constant_N_per_m": 423, "ligand's_intrinsic_charge_e": -0.5, "ligand's_Bader_charge_e": -0.68, "electronic_energy_to_part_the_unrelaxed_fragments_kJ_per_mol": 406, "their_relaxation_afterwards_kJ_per_mol": {"the rest": 0, "the ligand": 0}}, "ceilings_on_the_rate": {"method": "A rough ceiling, as no path was searched: the equilibrium constant, times the rate at which the two products would rejoin if every collision of hard spheres 5 Å across did so, and at most kT/h. A barrier to rejoining, a change of spin or the need to line up makes the real rate lower, perhaps by powers of ten. It's the forward rate alone, in the high-pressure limit, so a small molecule at a reactor's pressure can be far slower, and a surface far faster. The rates aren't checked against measurements, and an error of 10 kJ/mol changes one 8-fold at 300 °C. The methods share their entropies, whose error can be tenfold too, and isn't in the spread.", "200 °C": {"log10_of_the_rate_per_s": {"ωB97M-V": -30.3, "PBE0-D3(BJ)": -29.7, "r²SCAN-D4": -31.0, "ωB97M(2)": -29.8, "CCSD(T)": -28.2}, "spread_across_methods_in_powers_of_ten": 2.9, "in_ωB97M-V": {"set_by": "the products' parting", "ΔH_kJ_per_mol": 413, "log10_of_the_prefactor_of_exp(−ΔH/RT)_per_s": 15.2}}, "300 °C": {"log10_of_the_rate_per_s": {"ωB97M-V": -22.4, "PBE0-D3(BJ)": -21.9, "r²SCAN-D4": -23.0, "ωB97M(2)": -22.0, "CCSD(T)": -20.6}, "spread_across_methods_in_powers_of_ten": 2.4, "in_ωB97M-V": {"set_by": "the products' parting", "ΔH_kJ_per_mol": 414, "log10_of_the_prefactor_of_exp(−ΔH/RT)_per_s": 15.3}}, "400 °C": {"log10_of_the_rate_per_s": {"ωB97M-V": -16.9, "PBE0-D3(BJ)": -16.4, "r²SCAN-D4": -17.3, "ωB97M(2)": -16.5, "CCSD(T)": -15.3}, "spread_across_methods_in_powers_of_ten": 2.0, "in_ωB97M-V": {"set_by": "the products' parting", "ΔH_kJ_per_mol": 414, "log10_of_the_prefactor_of_exp(−ΔH/RT)_per_s": 15.3}}}, "species": [{"species": "AsF", "name": "arsenic monofluoride", "formula": "AsF", "spin": "triplet", "⟨S²⟩_in_ωB97M-V": 2.004, "spins_tried": ["singlet", "triplet"], "starts_relaxed": {"by the learned potential": 18, "by DFT, until clearly higher": 2}, "in_PBE0-D3(BJ)": {"bonds_to_the_centre": [{"ligand": "F", "count": 1, "distances_Å": {"As–F": 1.74}, "bond_order": 0.84, "relaxed_force_constant_N_per_m": 423, "ligand's_intrinsic_charge_e": -0.5}], "centre's_charge_e": {"intrinsic": 0.5, "Bader": 0.68}, "centre's_intrinsic_spin_population": 1.89, "dipole_moment_D": 1.67, "highest_filled_level_eV": -6.84, "orbital_gap_eV": 4.08, "zero_point_energy_kJ_per_mol": 4.1, "entropy_at_298_K_J_per_mol_K": 237, "strongest_harmonic_infrared_bands_[cm⁻¹,km/mol]": [[688, 100]], "atoms_Å": "As 0.000 0.000 0.000; F -1.618 -0.344 0.540"}}, {"species": "As", "name": "arsenic atom", "formula": "As", "spin": "quartet", "⟨S²⟩_in_ωB97M-V": 3.751, "spins_tried": ["doublet", "quartet"], "electronic_energies_of_other_low_spins_over_this_one_kJ_per_mol": {"broken-symmetry doublet (a mixture of spins, with ⟨S²⟩ = 1.76 in ωB97M-V)": {"ωB97M-V": 64.2, "PBE0-D3(BJ)": 66.3, "r²SCAN-D4": 58.6, "ωB97M(2)": 74.6}}, "in_PBE0-D3(BJ)": {"centre's_intrinsic_spin_population": 3.0, "dipole_moment_D": 0.0, "highest_filled_level_eV": -7.09, "orbital_gap_eV": 4.52, "zero_point_energy_kJ_per_mol": 0.0, "entropy_at_298_K_J_per_mol_K": 174, "atoms_Å": "As 0.000 0.000 0.000"}}, {"species": "F", "name": "fluorine atom", "formula": "F", "smiles": "[F]", "spin": "doublet", "⟨S²⟩_in_ωB97M-V": 0.752}], "run_times": ["search over shapes, conformers and spins, with the learned potential OrbMol-v2 (2 atoms): 18 s on 4 vCPUs (AMD EPYC).", "PBE0-D3(BJ) relaxations and vibrations, in the DFT code, 3 runs (1 to 2 atoms): 4 to 34 s each on 4 vCPUs (AMD EPYC).", "single points in four functionals, with PBE0's charges and bond orders, in the DFT code, 4 runs (1 to 2 atoms): 3 to 23 s each on 4 vCPUs (AMD EPYC).", "CCSD(T) in a triple-zeta basis, and MP2 in a quadruple-zeta one, in the DFT code, 3 runs (1 to 2 atoms): 4 to 11 s each on 4 vCPUs (AMD EPYC).", "PBE0-D3(BJ) single points of the two unrelaxed fragments, in the DFT code (1 atoms): 4 s on 4 vCPUs (AMD EPYC)."]}